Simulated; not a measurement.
{"material": "A free film of tetragonal (P4₂/nmc) ZrO2 with (110) faces, 8 layers of cations thick, at its crystal's own lattice, with 2 × (H2O taken up) on each face of the cell", "series": ["A free film of tetragonal (P4₂/nmc) ZrO2 with (110) faces, 8 layers of cations thick, at its crystal's own lattice, with both faces ended alike. What changes is the ending.", "A free film of tetragonal (P4₂/nmc) ZrO2 with (110) faces, at its crystal's own lattice, with 2 × (H2O taken up) on each face of the cell. What changes is the thickness.", "A free film of a compound in the phase tetragonal (P4₂/nmc) with (110) faces, 8 layers of cations thick, at its crystal's own lattice, with 2 × (H2O taken up) on each face of the cell. What changes is the compound.", "A free film of ZrO2 with faces that come from the fluorite cube's {100}, 8 layers of cations thick, at its crystal's own lattice, with 2 × (H2O taken up) on each face of the cell. What changes is the phase and its face."], "method": "Plane-wave PAW DFT in VASP 6.6.1, with static nuclei and a 600 eV cutoff, on a neutral periodic film of Zr16O36H8 with 14 Å of vacuum and a dipole correction. It was cut from the crystal's r²SCAN+rVV10 structure (indexed on a cell of 3.595, 3.595 and 5.204 Å at 90.0°, 90.0° and 90.0°), with a face of 5.084 × 5.204 Å at 90.0°. Energies are on a 2×2 k-mesh that is shifted off Γ. Levels are on a 2×2 one with Γ, which can miss a band's edge, and so are HSE06's energies, as differences from r²SCAN+rVV10's. One-shot HSE06 is HSE06's energy and levels on r²SCAN+rVV10's orbitals, without self-consistency. There is no vibrational energy, substrate or electrode. The learned potential PET-MAD, with an electrostatic term of ours, relaxed 543 arrangements of a face on 1 cut of the crystal, with the inside held, and then 24 whole films. It also relaxed 2 starts made from the forms that like films take at another thickness or strain, in a smaller cell or in a like compound. With steps from PET-MAD, r²SCAN+rVV10 relaxed 1 structure. No larger cell was searched, and no other phase unless this film or a like one fell into it. Every atom was free, with no symmetry. The other functionals' values are single points on that structure and on its crystal's. By our own marks, a film keeps its phase if at most a twentieth of its middle layers' bonds break, as few are new, and as vectors they lie within 0.3 Å of the crystal's on average, and keep 40% of the differences between their lengths. A bond that moves by over 1.2 Å counts as broken.", "known_errors": ["r²SCAN+rVV10's adsorption energies of water, with no vibrations, against 10 heats measured on oxides' powders: 39% off on average (our mark is 25%), and 10 are too large in size; the changes between them are 59% off (mark 50%), and 26 of 33 go the right way. This missed our marks.", "r²SCAN+rVV10's adsorption energies of water and ammonia, with no vibrations, against 6 from thermal desorption off single faces of TiO2 and MgO: 24% off on average (our mark is 25%), and 5 are too large in size; the changes between them are 40% off (mark 50%), and 6 of 6 go the right way. This met our marks.", "r²SCAN+rVV10's surface energies with water, against 7 measured on powders: 62% off on average (our mark is 25%), and 0 are too large in size; the changes between them are 92% off (mark 50%), and 13 of 17 go the right way. This missed our marks.", "The crystals' ionisation energies in HSE06, one-shot or self-consistent, against 9 from photoemission on oxides and GaN: 7% off on average (our mark is 10%), and 3 are too large in size; the changes between them are 71% off (mark 50%), and 24 of 27 go the right way. This missed our marks.", "A search with twice the effort, from another seed, found a lower form, by over 0.02 J/m², in 3 of 34 films with an ending or moved ions that keep their phase. The largest gain was 0.09 J/m², or 8% of their mean surface energy.", "The records give the forms so found, but a film with no such start may have missed as much.", "With hydrogen on the faces, the levels depend on which of several nearly tied arrangements is lowest. In 33 of our first 94 watered films with several forms, those within 0.1 eV of each other differed by over 0.5 eV in the vacuum's step, and by up to 1.9 eV, or 30% of an ionisation energy.", "In PBEsol, Quantum ESPRESSO's energies for each area differ from VASP's by 1.1% on average, in 82 of our bare films.", "On average over the 319 of our bare ZrO2 films that had both, one-shot HSE06 differs from self-consistent HSE06 by 0.2% in the energy for each area, +0.05 eV (+0.6%) in the ionisation energy and +0.12 eV (+2.4%) in the gap."], "doubts": ["Some of these results are doubtful; see the notes after them."], "thickness_at_the_crystal's_density_nm": 2.03, "r²SCAN+rVV10_phase": "Of the 80 bonds that its middle has as cut, it has broken 0, and it has made 0 new. As vectors they lie 0.01 Å from the crystal's, and have 100% of the differences between their lengths. The coordination there is 6.7. So it keeps its phase.", "energies": {"about": "The film's energy over that of its crystal and the gases, for the area of its two faces, so it's their mean. The cell takes up 4 H2O, as free molecules at 0 K.", "surface_energy_J_per_m2": {"r²SCAN+rVV10": -0.227, "r²SCAN": -0.258, "PBEsol": -0.293, "LDA": -0.627, "one-shot HSE06": -0.113, "HSE06": -0.119}, "the_compound's_usual_phase": "monoclinic (P2₁/c)", "the_film's_energy_over_that_phase's_crystal_and_the_gases_meV_per_cation": {"r²SCAN+rVV10": 14.0, "r²SCAN": 26.5, "PBEsol": 18.2, "LDA": -74.7, "one-shot HSE06": 73.3, "HSE06": 70.8}, "its_own_crystal's_part_of_that_meV_per_cation": {"r²SCAN+rVV10": 60.9, "r²SCAN": 79.8, "PBEsol": 78.7, "LDA": 54.7, "one-shot HSE06": 96.6, "HSE06": 95.3}, "coverage": "7.56 × (H2O taken up) per nm²", "energy_of_the_change_from_the_bare_film_eV": {"for": "each (H2O taken up)", "r²SCAN+rVV10": -1.872, "r²SCAN": -1.677, "PBEsol": -1.678, "LDA": -2.236, "one-shot HSE06": -1.49, "HSE06": -1.494, "methods_agree_on_the_sign": "yes"}}, "r²SCAN+rVV10_stress": {"about": "The film's stress beyond its crystal's, as the mean of its two faces. It's positive where a face would shrink, and x is along the cell's first axis.", "surface_stress_N_per_m": {"xx": -0.69, "yy": 0.24, "xy": 0.01}}, "levels_eV": {"the_top's_vacuum_over_the_bottom's": {"r²SCAN+rVV10": 0.0, "r²SCAN": 0.0, "PBEsol": 0.0, "LDA": 0.0, "HSE06": 0.0}, "about_the_edges": "Against the vacuum beside each face. The film's own edges are its last filled and first empty levels, wherever in the film they lie. The crystal's edges are those of the bulk, placed by the mean potential at the middle layers' cations, so they leave out surface states and confinement.", "the_film's_own_edges": {"r²SCAN+rVV10": {"top": {"ionisation_energy": 5.98, "electron_affinity": 1.38}, "bottom": {"ionisation_energy": 5.98, "electron_affinity": 1.38}, "gap": 4.6}, "one-shot HSE06": {"top": {"ionisation_energy": 6.75, "electron_affinity": 0.9}, "bottom": {"ionisation_energy": 6.75, "electron_affinity": 0.89}, "gap": 5.85}, "HSE06": {"top": {"ionisation_energy": 6.73, "electron_affinity": 0.99}, "bottom": {"ionisation_energy": 6.73, "electron_affinity": 0.99}, "gap": 5.74}}, "the_crystal's_edges": {"r²SCAN+rVV10": {"top": {"ionisation_energy": 6.08, "electron_affinity": 1.5}, "bottom": {"ionisation_energy": 6.08, "electron_affinity": 1.5}, "gap": 4.58}, "one-shot HSE06": {"top": {"ionisation_energy": 6.8, "electron_affinity": 1.01}, "bottom": {"ionisation_energy": 6.8, "electron_affinity": 1.01}, "gap": 5.79}, "HSE06": {"top": {"ionisation_energy": 6.8, "electron_affinity": 1.1}, "bottom": {"ionisation_energy": 6.8, "electron_affinity": 1.1}, "gap": 5.7}}, "change_in_the_crystal's_ionisation_energy_from_the_bare_film_as_the_faces'_mean": {"r²SCAN+rVV10": -2.05, "one-shot HSE06": -2.05, "HSE06": -2.08, "methods_agree_on_the_sign": "yes"}}, "r²SCAN+rVV10_structure": {"about": "Coordinations are Hoppe's effective ones, with their weighted bond lengths. An anion's charge is Bader's, with its hydrogens'. A face's anions are those down to 1.2 Å under its outer layer of cations.", "space_group_within_0.05_A": "Pcc2", "its_cut_leaves_two_like_faces": true, "the_crystal": {"coordination": 6.7, "bond_A": 2.156, "bader_charge_e": 2.69, "anions": ["8 O on 4 cations at 2.23 Å, -1.34 e"]}, "layers_of_cations_from_the_top": {"coordination": [7.6, 6.2, 6.8, 6.7, 6.7, 6.8, 6.2, 7.6], "bond_A": [2.2, 2.136, 2.162, 2.156, 2.156, 2.162, 2.136, 2.2], "bader_charge_e": [2.71, 2.68, 2.69, 2.68, 2.68, 2.69, 2.68, 2.71]}, "spacings_between_them_A": [2.542, 2.538, 2.545, 2.542, 2.545, 2.538, 2.542], "their_changes_from_the_crystal's_percent": [0.0, -0.1, 0.1, 0.0, 0.1, -0.1, 0.0], "each_face's_anions_and_any_foreign_ones_inside": {"top": ["4 OH on 2 cations at 2.23 Å, -0.69 e"], "bottom": ["4 OH on 2 cations at 2.23 Å, -0.69 e"]}, "cell_A": [[5.084, 0.0, 0.0], [0.0, 5.204, 0.0], [0.0, 0.0, 35.9]], "fractional_positions": {"H": "0.2582 0.2356 0.8052; 0.2405 0.7356 0.8052; 0.5519 0.9625 0.7849; 0.9471 0.4625 0.7849; 0.9476 0.9632 0.2151; 0.5525 0.4632 0.2151; 0.2588 0.7364 0.1948; 0.2411 0.2364 0.1948", "O": "0.3136 0.1655 0.7817; 0.1853 0.6656 0.7817; 0.8161 0.3279 0.7789; 0.6828 0.8280 0.7789; 0.2336 0.2951 0.7140; 0.2655 0.7951 0.7140; 0.7321 0.1998 0.7124; 0.7669 0.6998 0.7124; 0.2516 0.1956 0.6419; 0.2475 0.6956 0.6418; 0.7459 0.7957 0.6413; 0.7533 0.2957 0.6413; 0.2488 0.2976 0.5710; 0.2503 0.7976 0.5710; 0.7489 0.1961 0.5708; 0.7501 0.6961 0.5708; 0.2496 0.1966 0.5000; 0.7496 0.2976 0.5000; 0.7496 0.7977 0.5000; 0.2496 0.6966 0.5000; 0.7503 0.1965 0.4292; 0.7491 0.6965 0.4292; 0.2490 0.7980 0.4290; 0.2505 0.2979 0.4290; 0.7537 0.7964 0.3587; 0.7461 0.2963 0.3587; 0.2478 0.1964 0.3581; 0.2520 0.6964 0.3581; 0.7326 0.7006 0.2876; 0.7676 0.2007 0.2876; 0.2340 0.7958 0.2860; 0.2661 0.2958 0.2860; 0.8167 0.8287 0.2211; 0.6834 0.3287 0.2211; 0.1859 0.1664 0.2183; 0.3142 0.6664 0.2183", "Zr": "0.5070 0.4999 0.7478; 0.9920 0.9999 0.7478; 0.0015 0.4932 0.6770; 0.4976 0.9932 0.6770; 0.9984 0.9969 0.6063; 0.5008 0.4969 0.6063; 0.4994 0.9968 0.5354; 0.9999 0.4968 0.5354; 0.9998 0.9970 0.4646; 0.4996 0.4971 0.4646; 0.5009 0.9974 0.3937; 0.9988 0.4975 0.3937; 0.4980 0.4940 0.3230; 0.0018 0.9940 0.3230; 0.9925 0.5006 0.2522; 0.5075 0.0006 0.2522"}}, "notes_on_the_results": {"doubts": ["The bare film that its change counts from is only metastable, 0.48 J/m² over one that has left the phase, in r²SCAN+rVV10."]}, "run_times": ["a crystal's r²SCAN+rVV10 relaxation in VASP, with steps from PET-MAD, 2 runs (12 atoms): 274 to 305 s each on 16 vCPUs (AMD EPYC).", "a search of the faces with the learned potential PET-MAD, 5 runs (48 to 60 atoms): 204 to 532 s each on 16 vCPUs (AMD EPYC, Intel Xeon).", "a film's r²SCAN+rVV10 relaxation in VASP, with steps from PET-MAD, 7 runs (48 to 60 atoms): 677 to 2,222 s each on 16 vCPUs (AMD EPYC, Intel Xeon).", "relaxations with the learned potential PET-MAD, 6 runs (48 to 60 atoms): 38 to 88 s each on 8 vCPUs (AMD EPYC, Intel Xeon).", "a film's single points in VASP, in r²SCAN+rVV10, r²SCAN, PBEsol and the LDA, with Bader's charges by critic2, 2 runs (48 to 60 atoms): 765 to 1,339 s each on 16 vCPUs (AMD EPYC, Intel Xeon).", "a film's one-shot HSE06 single point in VASP, after one in r²SCAN+rVV10, 2 runs (48 to 60 atoms): 563 to 849 s each on 16 vCPUs (AMD EPYC).", "a film's HSE06 single point in VASP, after one in r²SCAN+rVV10, 2 runs (48 to 60 atoms): 4,609 to 6,429 s each on 32 vCPUs (AMD EPYC).", "a crystal's single points in VASP, in r²SCAN+rVV10, r²SCAN, PBEsol and the LDA, with Bader's charges by critic2 (12 atoms): 221 s on 8 vCPUs (AMD EPYC).", "a crystal's one-shot HSE06 single point in VASP, after one in r²SCAN+rVV10, 3 runs (12 atoms): 158 to 197 s each on 8 vCPUs (AMD EPYC).", "a crystal's HSE06 single point in VASP, after one in r²SCAN+rVV10 (12 atoms): 736 s on 16 vCPUs (AMD EPYC).", "a crystal's single points in VASP, in r²SCAN+rVV10, r²SCAN, PBEsol and the LDA, with Bader's charges by critic2, 2 runs (12 atoms): 155 to 179 s each on 16 vCPUs (AMD EPYC).", "a crystal's HSE06 single point in VASP, after one in r²SCAN+rVV10, 2 runs (12 atoms): 952 to 1,148 s each on 32 vCPUs (AMD EPYC).", "a molecule's r²SCAN+rVV10 relaxation in VASP, and its single points in the other functionals (3 atoms): 457 s on 16 vCPUs (AMD EPYC)."]}